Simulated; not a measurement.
{"formula": "Sr2Ni9Ga", "space_group": "Cmmm", "property": "plasma frequency and Fermi velocity", "method": {"name": "r²SCAN", "program": "The DFT code and BoltzTraP2 26.3.1", "known_error": "In our tests on 28 metals, its plasma frequencies missed the measured ones by 13% in the median and were mostly too high, most of all in the magnets Fe and FeSn, at 1.7 and 2.6 times the measured."}, "notes": ["BoltzTraP2 interpolated the bands from 1405 irreducible k-points. The sums over the Fermi surface are at 300 K, without spin–orbit coupling. The plasma frequency is Drude's, unscreened. All electrons are taken to have one mean free path λ, which isn't calculated. Correlations that make electrons heavier are left out.", "These are the figures of the magnetic order that is given, and can change much with that order.", "The remaining notes are on the crystal's structure and ground state.", "r²SCAN can give a metal moments that are too large, or that the real one lacks, and can choose the wrong order."], "structure": {"cell": {"a": 5.05, "b": 8.738, "c": 7.833}, "sites": [["Sr", "4k", 0, 0, 0.2394], ["Ni", "2b", 0.5, 0, 0], ["Ni", "4e", 0.25, 0.25, 0], ["Ni", "4f", 0.25, 0.25, 0.5], ["Ni", "8n", 0, 0.3301, 0.2483], ["Ga", "2c", 0.5, 0, 0.5]], "relaxed_in": "r²SCAN", "starting_structure": "a calculated one, made by putting other elements into a structure from the Materials Project or the Crystallography Open Database and relaxing it with the learned potential PET-OMat"}, "values": {"plasma_frequency_eV": 3.28, "rms_fermi_velocity_1e5_m_per_s": 2.84, "resistivity_times_mean_free_path_1e-16_ohm_m2": 15.1, "lowest_plasma_frequency_eV": 3.11, "highest_plasma_frequency_eV": 3.48, "resistivity_times_mean_free_path_along_best_axis_1e-16_ohm_m2": 13.1, "resistivity_times_mean_free_path_along_worst_axis_1e-16_ohm_m2": 17.1, "spin_polarisation_of_current_percent": 25}, "ground_state": {"method": "r²SCAN", "program": "dft", "energy_above_hull_meV_per_atom": 51, "magnetic_order": "ferromagnetic"}, "notes_on_the_results": {"notes": ["The plasma frequency is 3.48 eV along a, 3.24 along b and 3.11 along c, with a root mean square of 3.28.", "The resistivity times λ is 13.1 × 10⁻¹⁶ Ω m² along a, 15.6 along c and 17.1 along b, with a harmonic mean of 15.1.", "The mean plasma frequency is 2.59 eV for the majority spin and 2.01 eV for the minority spin, which add in squares. In these sums the two spins have 0.16 and 0.57 states per eV and atom, with root-mean-square velocities of 4.74 and 1.98 × 10⁵ m/s. With one relaxation time, the current's spin polarisation is 25%, in favour of the majority spin."]}, "run_times": {"this_property": ["r²SCAN single point with band energies, 11 runs (12 atoms, 480 k-points, spin-polarised): from 25 s (bands at 93 k-points) to 73 s (bands at 351 k-points) on 16 vCPUs (AMD EPYC), summing to 9.5 min.", "BoltzTraP2, band interpolation and Boltzmann transport, 4 runs (12 atoms, 20 bands): from 6 s (93 irreducible k-points) to 18 s (1,405 irreducible k-points) on 4 vCPUs (AMD EPYC), summing to 40 s.", "Together these used 2.6 vCPU-hours."]}}